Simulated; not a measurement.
{"formula": "Pd3Ga", "space_group": "Cmcm", "property": "Bader charges", "method": {"name": "r²SCAN, with Bader's analysis of the density", "program": "our DFT code", "known_error": "In our tests on over 100 crystals, our DFT code's and VASP's mean charges of an element differed by 0.01 e in the median, and by about 0.3 e at most, in perchlorates, where our DFT code's match a calculation with all the electrons."}, "notes": ["A Bader charge is not an oxidation state: in a salt it's usually smaller, and in an alloy it also counts how the atoms share the space.", "Our own script averages the atoms' charges, and gives any maximum of the density on a bond between two like atoms of a non-metal or metalloid to those atoms.", "Electrons between the atoms, as in an electride, count as an atom's unless the density has a maximum there."], "caution": "The crystal's structure or ground state is in some doubt; see the notes after the results.", "structure": {"cell": {"a": 2.883, "b": 10.586, "c": 7.734}, "sites": [["Pd", "4c", 0, 0.0401, 0.25], ["Pd", "8f", 0, 0.3682, 0.0469], ["Ga", "4c", 0, 0.7397, 0.25]], "relaxed_in": "r²SCAN", "starting_structure": "a calculated one from the Alexandria database"}, "values": {"mean_charges_e": {"Pd": -0.23, "Ga": 0.69}, "mean_basin_volumes_Å3": {"Pd": 16.1, "Ga": 10.9}}, "ground_state": {"method": "r²SCAN", "program": "our DFT code", "energy_above_hull_meV_per_atom": 20, "magnetic_order": "none"}, "notes_on_the_results": {"notes": ["The remaining notes are on the crystal's structure and ground state.", "Another structure of this formula, one built by analogy with a form of Pt₃Ga, in space group P4/mbm, lies 5 meV per atom below the crystal."]}, "run_times": {"this_property": ["Our DFT code, r²SCAN single point with Bader charges (8 atoms, 800 k-points): 34 s on 4 vCPUs (Intel Xeon)."]}}